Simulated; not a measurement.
{"formula": "Ca3Ag7Ge4", "space_group": "C2/m", "property": "orbital make-up of the electronic states", "method": {"name": "r²SCAN, with Löwdin's projections of the states", "program": "our DFT code", "known_error": "In our tests on 61 crystals, our DFT code and VASP agreed within 0.05 eV on a centre and 1 point on a share nine times in ten, but another choice of orbitals often changes a share by 10 to 60% of itself, and typically moves a centre by 0.1 eV, or by 0.3 for an early metal's d and 0.7 for a metal's p."}, "notes": ["Our DFT code projects the states on free atoms' orbitals, made orthogonal by Löwdin's method, and our own script averages over energy, so counts and shares are approximate.", "A shell's centre is the mean energy of the middle 80% of its filled states, over all its element's atoms, and its marks are the means around their 10% and 90% points. Its count includes its share of the bonds, so a formally empty shell has one too.", "Energies are from the Fermi level, and states are counted down to −12 eV, or −17 for Ge 4s and Ge 4p. A shell may have gaps between its marks, so its centre is a mean and needn't be a level. Weight in a distant band can pull a mark far out, and the centre too.", "Densities of states are of both spins, and are converged to about 5%, except beside narrow peaks and in dips. Those at the Fermi level are averaged over about 0.1 eV, so beside a steep edge they take in its tail.", "The rest of the states lies in shells that aren't named, such as most elements' outer s, or in no orbital, as between the atoms. Most metals' empty p shells aren't projected on, so their neighbours' counts and shares take in part of that weight.", "The empty d shell of Ca is projected on for the shares, and not for the counts.", "The d shell of Ca is wide enough to take in part of the neighbours' states, so its weight at the Fermi level can be too high."], "caution": "The crystal's structure or ground state is in some doubt; see the notes after the results.", "values": {"filled_shells": {"Ag 4d": {"electrons_per_atom": 9.8, "centre_eV": -5.03, "lower_mark_eV": -5.9, "upper_mark_eV": -3.9}, "Ge 4s": {"electrons_per_atom": 1.7, "centre_eV": -8.47, "lower_mark_eV": -9.7, "upper_mark_eV": -2.7}, "Ge 4p": {"electrons_per_atom": 3.7, "centre_eV": -2.45, "lower_mark_eV": -5.7, "upper_mark_eV": -0.4}}, "states_at_the_fermi_level_per_eV_per_atom": 0.33, "mean_states_per_eV_per_atom_in_ranges_from_the_fermi_level": {"−1.5 to 0 eV": 0.45, "−0.3 to 0 eV": 0.42, "0 to 0.3 eV": 0.32, "0 to 1.5 eV": 0.28}, "shares_at_the_fermi_level_percent": {"Ge 4p": 53, "Ca 3d": 20, "Ag 4d": 10, "Ge 4s": 2, "the rest": 15}, "states_at_the_fermi_level_per_eV_per_atom_of_its_element": {"Ca 3d": 0.3, "Ag 4d": 0.067, "Ge 4s": 0.027, "Ge 4p": 0.61}}, "structure": {"cell": {"a": 16.335, "b": 4.425, "c": 9.615, "beta": 125.17}, "sites": [["Ca", "2a", 0, 0, 0], ["Ca", "4i", 0.3086, 0, 0.3093], ["Ag", "2c", 0, 0, 0.5], ["Ag", "4i", 0.1467, 0, 0.4087], ["Ag", "4i", 0.3161, 0, 0.9724], ["Ag", "4i", 0.4942, 0, 0.714], ["Ge", "4i", 0.1165, 0, 0.8327], ["Ge", "4i", 0.3303, 0, 0.7109]], "relaxed_in": "r²SCAN", "starting_structure": "a calculated one from the Alexandria database"}, "ground_state": {"method": "r²SCAN", "program": "our DFT code", "energy_above_hull_meV_per_atom": 62, "magnetic_order": "none"}, "notes_on_the_results": {"notes": ["Within 1.5 eV of the Fermi level the density of states, per eV and atom and averaged over about 0.1 eV, is highest (0.51) at −0.45 eV. Within 1.5 eV of the Fermi level it is lowest (0.21) at the upper end of that range.", "The remaining notes are on the crystal's structure and ground state.", "Another structure of this formula, one built by analogy with a form of Ca₃Au₇Ge₄, in space group Imm2, lies 17 meV per atom below the crystal."]}, "run_times": {"this_property": ["Our DFT code, r²SCAN single point with density of states, 2 runs (14 atoms, 9×9×9 k-mesh, 16×16×16 k-mesh for the density of states): 5.6 to 6.0 min each on 16 vCPUs (Intel Xeon).", "Of these, the runs added for the analysis of the shells (methods run: r²SCAN) used 89 vCPU-minutes.", "Of these, the runs added for the analysis of the Fermi level (methods run: r²SCAN) used 97 vCPU-minutes.", "A calculation may also rest on runs that weren't added for it."]}}